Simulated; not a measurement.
{"formula": "Mg3NiCu2", "space_group": "Cmmm", "property": "optical response and colour of a metal", "method": {"name": "r²SCAN", "program": "dft", "known_error": "In our tests on 21 metals, its reflectance near 633 nm missed the measured one by 4 percentage points in the median, but by 19 to 28 in copper, TiN and AuAl₂, and in an earlier test by 38 in VN."}, "notes": ["The spectrum is that of independent particles, without local fields or spin–orbit coupling. The free electrons' damping isn't calculated, but taken as 0.1 eV. The transitions between bands are smeared by 0.1 eV, and their lifetimes, which would smooth peaks and dips, are left out.", "A reflectance is a flat surface's at normal incidence, and the colour is that of its mirror reflection in daylight. They and ε are means over polarisations. The film is free-standing and has that mean ε, and the sunlight is AM1.5G. The sphere is far smaller than the wavelength, and a value for a range is a mean over photon energy. The dip is the lowest clear local minimum from 390 to 750 nm, and its place is only rough.", "r²SCAN puts the filled d bands of Cu too high, so any transitions from them begin too low, in a true metal by some tenths of an eV.", "The lowest plasmon is taken as the first energy at which ε₁ rises through zero with an ε₂ under 2, or under 5 if that zero is sharp. The strongest peak of energy loss can lie far higher. Over 8 eV ε₁ often grazes zero, so the plasmon can be many eV wide, and another zero could have counted. Its energy hasn't been tested against measurement."], "structure": {"cell": {"a": 4.36, "b": 13.098, "c": 3.084}, "sites": [["Mg", "2a", 0, 0, 0], ["Mg", "4i", 0, 0.3379, 0], ["Ni", "2c", 0.5, 0, 0.5], ["Cu", "4j", 0, 0.1683, 0.5]], "relaxed_in": "r²SCAN", "starting_structure": "a calculated one from the Alexandria database"}, "values": {"unscreened_plasma_energy_of_free_electrons_eV": 7.08, "least_unscreened_plasma_energy_over_polarisations_eV": 6.86, "polarisation_of_plasmon_and_onset": "none, as they are those of the mean ε", "lowest_plasmon_eV": 13.76, "interband_onset_eV": null, "reflectance_percent": {"450 nm": 75, "550 nm": 70, "633 nm": 66, "650 nm": 65}, "permittivity_at_633_nm": {"ε1": -11, "ε2": 21}, "dip_in_reflectance": {"wavelength_nm": 690, "reflectance_percent": 64}, "interband_ε2": {"0.5 eV": 69, "0.75 eV": 35, "1 eV": 15, "1.25 eV": 12, "1.5 eV": 14, "2 eV": 20, "3 eV": 6.2, "5 eV": 3.9}, "plasmonic_quality_−ε1/ε2_at_633_nm": 0.52, "colour_CIELAB": {"L*": 87, "a*": -3, "b*": -3, "C*": 4}, "sunlight_absorbed_by_an_opaque_piece_percent": 24, "daylight_through_a_10_nm_film_percent": 20, "width_of_hyperbolic_range_eV": 0.0, "absorption_of_a_small_sphere_in_water_um2_per_um3": {"400 to 700 nm": 15, "700 to 1350 nm": 4.2}, "mean_interband_ε2_from_800_to_2500_nm": 24}, "ground_state": {"method": "r²SCAN", "program": "dft", "energy_above_hull_meV_per_atom": 62, "magnetic_order": "none"}, "notes_on_the_results": {"notes": ["The free electrons' plasma energy is 7.08 eV (7.3 along a, 7.1 along b and 6.9 along c). With the transitions between bands, the lowest plasmon lies at 13.76 eV, where the mean ε₁ rises through zero and ε₂, with the free electrons' part, is 0.64.", "Up to 8 eV, the mean ε₂ of the transitions between bands has a local peak of 21 at 2.0 eV. It is already over 1 at 0.3 eV, the lowest energy that is looked at, so no onset is given. A clear window, in which it stays under 1 just above the plasmon, is looked for only where the plasmon lies under 5 eV.", "At 633 nm, depending on the polarisation, it reflects 65% along a, 65% along b and 69% along c, a contrast of 4 points.", "The absorption of a small sphere of it in water has no strong, clear peak between 0.5 and 5 eV, but rises to 137 μm² per μm³ by 5 eV. The sphere's plasmon needs ε₁ near −3.5 and a small ε₂."]}, "run_times": {"this_property": ["r²SCAN single point with independent-particle optics (6 atoms, 640 k-points, 160-point k-mesh for the optics, 78 bands, k·p interpolation between the k-points): 65 s on 4 vCPUs (AMD EPYC)."]}}